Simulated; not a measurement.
{"formula": "Ba6Te3SeS2", "space_group": "C2/m", "property": "point defect", "of": {"defect": "Te on S's site"}, "method": {"name": "HSE06 supercell at one k-point, with the atoms held where r²SCAN+rVV10 left them after a search in PBEsol, and corrected for its size", "program": "VASP 6.6.1, with our DFT code for the band gap and the permittivities, and pydefect 0.10.1 for the correction"}, "notes": ["Charges from +2 to −2 were calculated, in a supercell of 48 atoms whose images lie 12.6 Å apart. There, at one mean-value k-point, away from Γ, VASP relaxed 16 defect structures with PBEsol, and then, with r²SCAN+rVV10, the best at each charge that the defect held. A relaxation stops, often at its first step in the second functional, once it is predicted to gain under 4 meV more in the first or 8 meV in the second, and that gain is counted. One that runs out of steps may have up to 50 meV left. The size correction (after Kumagai and Oba) uses a static permittivity of 12.1 to 12.3 by axis.", "An electron that might trap itself beside it wasn't sought. Only the nearest neighbours are listed, so longer bonds may be left out.", "The remaining notes are on the crystal's structure and ground state.", "The gap in r²SCAN+rVV10 is typically 20 to 30% too narrow, by our tests.", "With spin–orbit coupling a gap in r²SCAN+rVV10 is usually too narrow, so it needn't be nearer the real one than the gap without."], "values": {"host_band_gap_eV": 2.35, "stable_charges": [0], "transition_levels": []}, "structure": {"cell": {"a": 8.233, "b": 14.259, "c": 8.277, "beta": 109.37}, "sites": [["Ba", "4i", 0.2376, 0, 0.729], ["Ba", "8j", 0.246, 0.3306, 0.73], ["Te", "2a", 0, 0, 0], ["Te", "4g", 0, 0.3351, 0], ["Se", "2d", 0, 0.5, 0.5], ["S", "4h", 0, 0.167, 0.5]], "relaxed_in": "r²SCAN+rVV10", "starting_structure": "a calculated one from the Alexandria database"}, "ground_state": {"method": "r²SCAN+rVV10", "program": "our DFT code", "energy_above_hull_meV_per_atom": 26, "magnetic_order": "none"}, "notes_on_the_results": {"notes": ["VASP then ran HSE06 on one of the defect's structures and on the perfect cell, with the atoms held. Those are the states that were stable in r²SCAN or might become so, and the hybrid hasn't tested any other charge. The valence-band top is the perfect cell's highest level, moved by r²SCAN's step from its k-point to the true top, and the gap of 2.3 eV is HSE06's by our DFT code. These values leave out spin–orbit coupling, which narrows the ground state's gap by 0.23 eV.", "The defect is neutral at every Fermi level, with no level found in the gap. No positive state was found to be stable in the gap. No negative state was found to be stable in the gap.", "Counting from the valence-band top, the study from r²SCAN+rVV10's energies, in the same gap, has no level in the gap.", "At a charge of 0, it has 6 Ba at 3.41 Å, where S had 6 Ba at 3.26 Å."], "on_the_method": {"known_error": "This sort of defect wasn't checked systematically, but donors' levels deeper than 0.1 eV were 0.3 eV from measured ones on average, and anion vacancies' 0.5 eV."}}, "run_times": {"this_property": ["Our DFT code, r²SCAN single point, 2 runs (12 atoms): 15 s (3×3×3 k-mesh) and 36 s (100 k-points) on 4 vCPUs (AMD EPYC).", "Our DFT code, r²SCAN single point with band energies, 3 runs (12 atoms, 3×3×3 k-mesh): from 11 s (bands at 47 k-points) to 21 s (bands at 75 k-points) on 16 vCPUs (AMD EPYC), summing to 43 s.", "Our DFT code, HSE06 single point with band energies (12 atoms, 3×3×3 k-mesh, bands at 3 k-points): 3.8 min on 16 vCPUs (Intel Xeon).", "Our DFT code, r²SCAN single point with band energies (12 atoms, 36 k-points, bands at 4 k-points): 29 s on 4 vCPUs (Intel Xeon).", "Our DFT code, r²SCAN DFPT Γ-point phonons, permittivity and Born charges with their ground state (12 atoms, 32 k-points, further k-points of its own for the field's response): 98 s on 16 vCPUs (Intel Xeon).", "pydefect, finite-size charge corrections, 17 runs: 2 to 4 s each on 4 vCPUs, summing to 50 s.", "Its runs, timed or not, include those on the perfect crystal, and the semilocal search for the defect's structures."]}}